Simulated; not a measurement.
{"formula": "Na7Co2O6", "space_group": "C2/c", "property": "relaxed structure and ground state", "method": {"name": "rev-vdW-DF2", "program": "VASP 6.6.1", "in_general": "The crystal is relaxed with density functional theory in VASP, a plane-wave PAW code, using rev-vdW-DF2, a nonlocal van der Waals functional, with spin. DFT starts from a learned potential's guess (PET-MAD or PET-OMat) where that lies near the starting structure, and from the starting structure too where the guess goes far. A few collinear magnetic orders are tried wherever a moment survives, and the relaxation keeps the starting symmetry unless such an order lowers it. All this is at 0 K, for perfectly ordered crystals, without zero-point energy, spin–orbit coupling or a Hubbard U. VASP gives the energies, forces and stresses, and our own optimiser moves the atoms and the cell, with the stress corrected for the finite cutoff.", "caveats": ["This functional's exchange is a GGA's, which makes a magnetic insulator's gap far too narrow, or closes it. In our test rev-vdW-DF2 gave NiCl₂ 1.0 eV, where HSE06 gave 4.2.", "The ground state's runs didn't search the filling of the open d or f shell, so a state of lower energy, perhaps with a gap, may have been missed."]}, "notes": ["This functional's exchange is a GGA's, which makes a magnetic insulator's gap far too narrow, or closes it. In our test rev-vdW-DF2 gave NiCl₂ 1.0 eV, where HSE06 gave 4.2."], "values": {"volume_Å3_per_atom": 14.28, "density_g_per_cm3": 2.91, "formation_energy_eV_per_atom": -1.355, "band_gap_eV": 0.0, "magnetic_order": "antiferromagnetic", "net_spin_moment_μB_per_formula_unit": 0.0, "largest_atomic_spin_moment_μB": 2.35}, "structure": {"cell": {"a": 14.728, "b": 5.733, "c": 10.523, "beta": 105.41}, "sites": [["Na", "4e", 0, 0.0754, 0.25], ["Na", "8f", 0.0592, 0.3609, 0.6482], ["Na", "8f", 0.1682, 0.4088, 0.4055], ["Na", "8f", 0.225, 0.036, 0.8075], ["Co", "8f", 0.1252, 0.1139, 0.0383], ["O", "8f", 0.0952, 0.2301, 0.8746], ["O", "8f", 0.1207, 0.2716, 0.1881], ["O", "8f", 0.1756, 0.1741, 0.5843]], "relaxed_in": "rev-vdW-DF2", "starting_structure": "a measured one from the Crystallography Open Database", "before_relaxation": {"space_group": "C2/c", "cell": {"a": 14.603, "b": 5.813, "c": 10.586, "beta": 104.97}, "sites": [["Na", "4e", 0, 0.0718, 0.25], ["Na", "8f", 0.0603, 0.3633, 0.6507], ["Na", "8f", 0.167, 0.4054, 0.4053], ["Na", "8f", 0.2239, 0.0334, 0.806], ["Co", "8f", 0.1238, 0.1159, 0.039], ["O", "8f", 0.0958, 0.2322, 0.8764], ["O", "8f", 0.1205, 0.2742, 0.1872], ["O", "8f", 0.1733, 0.1696, 0.5803]]}}, "measured": ["Measured at an unlisted temperature: a = 14.603 Å, b = 5.813 Å, c = 10.586 Å and β = 104.97° (Sofin et al., Solid State Sciences 6, 1163, 2004; COD 1534980). The relaxed volume is 1.3% smaller. In the measured cell, the relaxed fractional coordinates put every atom within 0.06 Å of its measured place."], "notes_on_the_results": {"notes": ["Relaxed Na₇Co₂O₆: space group C2/c, 30 atoms in the primitive cell, 14.28 Å³ per atom, 2.91 g/cm³", "Neighbours: Na1 has 4 O (2 at 2.34 and 2 at 2.40 Å) [NaO₄, with angles of 86, 97, 122 and 125°]. Na2 and Na3 have 4 O at 2.27 to 2.42 Å [NaO₄, with angles of 87 to 130°]. Na4 has 5 O at 2.40 to 2.62 Å [distorted NaO₅ square pyramid]. Co has 3 O (1 at 1.79, 1 at 1.82 and 1 at 1.83 Å) [CoO₃ trigonal plane]. O1, O2 and O3 have 1 Co at 1.79 to 1.83 Å and 5 Na at 2.27 to 2.62 Å. The shortest Na–Na distance is 2.94 Å, Na–Co 2.95 Å and Co–Co 3.79 Å.", "Formation energy: −1.355 eV per atom, from bcc Na (space group Im-3m), ferromagnetic hcp Co (space group P6_3/mmc) and O₂ molecules.", "Magnetism: antiferromagnetic, with no net moment. Spins are opposed in all of the Co–Co pairs at 3.79 Å and in all at 4.26 Å. The spins form alternating (010) layers, 1.3 to 1.6 Å apart. The moments within atomic spheres, whose radii are about 0.4 of each atom's shortest bond and so grow with it, are Co ±2.35, O1 ±0.27, O2 ±0.26, O3 ±0.27 μB.", "This is the lowest state found from ten collinear starts. On the structure relaxed from parallel spins, rougher runs with fewer k-points give the states these energies in meV per Co, by the share of Co–Co pairs that are opposed: this order (all at 3.79 Å, all at 4.26 Å and all at 5.42 Å), −9.5; all at 3.79 Å, none at 4.26 Å and none at 5.42 Å, −6.4; none at 3.79 Å, all at 4.26 Å and all at 5.42 Å, −4.5; all at 3.79 Å, none at 4.26 Å and all at 5.42 Å, −1.2; parallel, 0. With the full k-points, and relaxed only where that promised a gain, this state lies 9.5 meV per Co below parallel spins. Relaxing this order promised next to no gain, so its structure is the one to which the parallel start relaxed. The list leaves out further states, from −0.9 up.", "Band gap (rev-vdW-DF2): none, or under 0.05 eV. Its Fermi level lies less than 0.1 eV above a gap of about 0.6 eV, with 2 electrons between them for every 30 atoms. The density of states at the Fermi level, averaged over about 0.1 eV, is 0.64 per eV per atom."]}, "run_times": {"this_calculation": ["The learned potential PET-OMat, first guess at the structure, which DFT may not use (30 atoms): 11 s on 4 vCPUs (AMD EPYC).", "VASP, rev-vdW-DF2 single point, 13 runs: from 2.9 min (30 atoms, 15 k-points, spin-polarised, light settings) to 20 min (60 atoms, 30 k-points, spin-polarised, light settings) on 32 vCPUs, summing to 2.3 h.", "The learned potential PET-OMat, finite-difference Hessian to precondition DFT's relaxation (30 atoms): 9 s on 4 vCPUs (Intel Xeon).", "VASP, rev-vdW-DF2 relaxation (30 atoms, 50 k-points, spin-polarised, 5 steps): 23 min on 32 vCPUs (Intel Xeon).", "VASP, rev-vdW-DF2 single point with band energies (30 atoms, 120 k-points, bands at 88 k-points, spin-polarised): 30 min on 32 vCPUs (AMD EPYC).", "Together these used 101 vCPU-hours."]}}